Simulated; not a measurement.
{"formula": "Na3Sr3Bi2Sb", "space_group": "P-62m", "property": "refractive index and optical absorption", "method": {"name": "r²SCAN+rVV10 by independent particles, moved to HSE06's gap, without excitons, local fields, phonons or spin–orbit coupling", "program": "dft", "known_error": "In our tests on 54 crystals with direct gaps over 1.2 eV, it missed the refractive index measured below the gap by 3% on average, while Abbe numbers were about a quarter too high, and absorption near the edge was often only half the measured."}, "notes": ["If p, d or f levels of Bi and Sb form a band edge, spin–orbit coupling mixes them, which can shrink the spread between polarisations.", "The onsets share the error of HSE06's gap. In our tests on 56 compounds of Tl, Pb or Bi, HSE06 without spin–orbit coupling missed the measured gap by 0.5 eV on average, and was usually too wide.", "The remaining notes are on the crystal's structure and ground state.", "The ground state's two gaps alone don't show whether spin–orbit coupling has inverted the bands.", "Without spin–orbit coupling, the gap in r²SCAN+rVV10 of a compound of Pb, Bi or Po can be far wider than the real one, as it is in PbTe and Bi₂Te₃.", "With spin–orbit coupling a gap in r²SCAN+rVV10 is usually too narrow, unless the bands are inverted, so it needn't be nearer the real one than the gap without."], "caution": "Some of these results are doubtful; see the notes after them.", "values": {"refractive_index_at_long_wavelengths": 3.04, "electronic_permittivity": 9.22, "refractive_index_at_589_nm": 4.02, "refractive_index_at_589_nm_by_polarisation": {"across c": 4.19, "along c": 3.68}, "birefringence_at_long_wavelengths": 0.013, "birefringence_at_589_nm": 0.516, "abbe_number": null, "onset_of_direct_absorption_at_1_per_μm_eV": 1.29, "onset_above_band_gap_eV": 0.15, "onset_of_direct_absorption_at_10_per_μm_eV": 2.12, "direct_absorption_at_589_nm_per_μm": 9.7, "efficiency_of_an_ideal_solar_cell_0.5_μm_thick_by_direct_absorption_percent": 29.0}, "structure": {"cell": {"a": 8.302, "c": 4.904}, "sites": [["Na", "3f", 0.2383, 0, 0], ["Sr", "3g", 0.5854, 0, 0.5], ["Bi", "2c", "1/3", "2/3", 0], ["Sb", "1b", 0, 0, 0.5]], "relaxed_in": "r²SCAN+rVV10", "starting_structure": "a calculated one from the Open Quantum Materials Database"}, "ground_state": {"method": "r²SCAN+rVV10", "program": "dft", "energy_above_hull_meV_per_atom": 2, "magnetic_order": "none"}, "notes_on_the_results": {"notes": ["Every transition is moved up by 0.02 eV, which makes the least direct gap 1.14 eV, as in HSE06. That is also its band gap.", "The transition across r²SCAN+rVV10's least direct gap, at Γ, is allowed: its Kane energy 2|p|²/m is 3.82 eV, as a mean over polarisations (0.00 across c and 11 along c).", "Some polarisation reaches 1 per μm at 1.17 eV, and at 1.38 eV all of them do, a spread of 0.21 eV. By axis, it is first reached at 1.38 eV across c and 1.17 eV along c.", "Up to 8 eV, the mean ε₂, smoothed by 0.1 eV, has a peak of 19 at 3.1 eV.", "Light of 589 nm lies above the direct gap, so the index there is the real part of a complex one, which we haven't tested and which can change fast with the wavelength. The mean index doesn't rise from 656 nm to 486, where it is 3.76 and 3.75, so it has no Abbe number.", "Sunlight (AM1.5G) offers 43.1 mA/cm² above the band gap of 1.14 eV, of which a film 500 nm thick on a mirror, with no reflection at its front, absorbs 37.5. With only the radiative loss of a perfect absorber with that gap, a film's efficiency would be 29.0%.", "Spin–orbit coupling, which is left out, narrows the least direct gap by 0.41 eV, and may move the onsets by as much. The absorption at 589 nm could then be much stronger. A solar cell's efficiency could be far from this one.", "Spin–orbit coupling may invert these bands, which would make this spectrum's edge false."]}, "run_times": {"this_property": ["HSE06 single point with band energies (9 atoms, 96 k-points, bands at 2 k-points): 25 s on 16 vCPUs (AMD EPYC).", "r²SCAN+rVV10 single point with independent-particle optics (9 atoms, 96 k-points, 117 bands, k·p interpolation between the k-points): 81 s on 4 vCPUs (Intel Xeon).", "r²SCAN+rVV10 single point with independent-particle optics (9 atoms, 96 k-points, 1 k-point for the optics, 31 empty bands): 41 s on 4 vCPUs (Intel Xeon).", "Together these used 15 vCPU-minutes."]}}